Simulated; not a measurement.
{"formula": "GaSe2", "space_group": "P-1", "property": "band gap under pressure", "method": {"name": "r²SCAN+rVV10, from cells of slightly less and more volume with the shape and atoms relaxed, at 0 K", "program": "dft", "known_error": "In our tests of r²SCAN on nine mostly stiff crystals without moments, the gap's dE/d ln V was on average 1.0 eV from the measured one and its dE/dP 7 meV per GPa, though a soft crystal's error per GPa can be many times that."}, "notes": ["Its molecules, chains or layers are only weakly bound to one another, so the modulus, and any slope per GPa, is rough."], "caution": "Some of these results are doubtful; see the notes after them.", "structure": {"cell": {"a": 3.851, "b": 5.271, "c": 7.83, "alpha": 100.43, "beta": 96.9, "gamma": 96.34}, "sites": [["Ga", "2i", 0.2134, 0.5027, 0.3329], ["Se", "2i", 0.1622, 0.6969, 0.0879], ["Se", "2i", 0.3184, 0.779, 0.6308]], "relaxed_in": "r²SCAN+rVV10", "starting_structure": "a calculated one from the Alexandria database"}, "values": {"gap_slope_with_pressure_meV_per_GPa": 13.2, "gap_slope_with_log_volume_eV": -0.25, "least_direct_gap_slope_with_log_volume_eV": -0.76, "hydrostatic_bulk_modulus_GPa": 19.2}, "ground_state": {"method": "r²SCAN+rVV10", "program": "dft", "energy_above_hull_meV_per_atom": 89, "band_gap_eV": 0.73, "magnetic_order": "none"}, "notes_on_the_results": {"notes": ["With 2% less and more volume (steps of 0.02 in ln V), and the shape and atoms relaxed, the pressure changes by +0.42 and −0.35 GPa, which is a bulk modulus of 19.2 GPa. Each 1% of volume changes a by 0.10%, b by 0.86% and c by 0.10%, and the angles too.", "The r²SCAN+rVV10 gap changes by +6 meV when squeezed and by −4 meV when stretched, so dE/d ln V is −0.25 eV and dE/dP is 13.2 meV per GPa.", "The least direct gap changes by +17 meV when squeezed and by −14 meV when stretched, so its dE/d ln V is −0.76 eV and its dE/dP is 39.5 meV per GPa.", "A slope of under 1 eV in the volume is within the method's error, so even its sign is unsure.", "The remaining notes are on the crystal's structure and ground state.", "At its size, the gap in r²SCAN+rVV10 is typically 20 to 40% too narrow, by our tests, and can be under half the real one."]}, "run_times": {"this_property": ["r²SCAN+rVV10 relaxation in a fixed cell, 9 runs (6 atoms, 240 k-points): from 6 s (1 step) to 21 s (5 steps) on 16 vCPUs (AMD EPYC), summing to 2.0 min.", "r²SCAN+rVV10 single point with band energies, 3 runs (6 atoms, bands at 110 k-points): from 7 s to 10 s (both of those: 160 k-points) on 16 vCPUs (AMD EPYC), summing to 25 s.", "Together these used 39 vCPU-minutes."]}}